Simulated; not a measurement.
{"formula": "Rb2(O2)(OH)", "space_group": "Fmmm", "property": "magnetic ground state among collinear orders", "method": {"name": "r²SCAN", "program": "dft", "known_error": "On insulators without a U in our tests, it told rightly whether a magnet has a net moment or is an antiferromagnet in 124 of 135, missed measured ordered moments by 0.4 μB on average, and gave an order to 9 of 22 that really have none. Its competing phases and elements may have used any of our builds. Put on one zero, their energies agreed within 0.13 meV per atom in nine of ten, but about one magnetic run in fifty ended in another state."}, "notes": ["The moments are spins alone, and a site's is that within a sphere whose radius is about 0.4 of its atom's shortest bond.", "A label such as O2 counts that element's sites, in the structure's order.", "Where the moments lie on non-metals, the gap in r²SCAN can be far narrower than a hybrid functional's."], "caution": "Some of these results are doubtful; see the notes after them.", "structure": {"cell": {"a": 7.666, "b": 9.01, "c": 11.924}, "sites": [["Rb", "8f", 0.25, 0.25, 0.25], ["Rb", "8g", 0.2116, 0, 0], ["O", "8i", 0, 0, 0.1973], ["O", "16m", 0, 0.1944, 0.4439], ["H", "8i", 0, 0, 0.2781]], "relaxed_in": "r²SCAN", "starting_structure": "a calculated one from the Alexandria database"}, "values": {"magnetic_order": "antiferromagnetic", "kind_of_order_is_decided_in_this_method": true, "net_moment_μB_per_formula_unit": 0.0, "site_moments_μB": {"O2": [0.31, -0.31]}, "list_of_orders": [{"order": "spins opposed in all of the O2–O2 pairs at 3.50 Å, none at 3.96 Å and none at 4.73 Å", "energy_meV_per_magnetic_atom": -5.0}, {"order": "spins opposed in all of the O2–O2 pairs at 3.50 Å, all at 3.96 Å and none at 4.73 Å", "energy_meV_per_magnetic_atom": -4.9}, {"order": "spins opposed in all of the O2–O2 pairs at 3.50 Å, none at 3.96 Å and all at 4.73 Å", "energy_meV_per_magnetic_atom": -4.8}, {"order": "the ground state's order (spins opposed in all of the O2–O2 pairs at 3.50 Å, all at 3.96 Å and all at 4.73 Å)", "energy_meV_per_magnetic_atom": -4.8}, {"order": "parallel spins", "energy_meV_per_magnetic_atom": 0}]}, "ground_state": {"method": "r²SCAN", "program": "dft", "energy_above_hull_meV_per_atom": 28}, "notes_on_the_results": {"notes": ["By their coarse meshes of k-points, the list's energies can be several meV off.", "The crystal's relaxation moved far from the starting structure.", "Spins are parallel out to 1.34 Å, and opposed in all of the O2–O2 pairs at 3.50 Å and in all at 3.75 Å. The spins form alternating (111) layers, 2.0 to 3.2 Å apart.", "This is the lowest state found from nine collinear starts. The list's distances and energies, per magnetic atom, are from rougher runs with fewer k-points, on the structure relaxed from parallel spins. With the full k-points, and relaxed only where that promised a gain, this state lies 4.8 meV per magnetic atom below parallel spins. Relaxing this order promised next to no gain, so its structure is the one to which the parallel start relaxed. The order that is lowest in the list has no final run to set against this one, so the pattern of the opposed spins is in doubt. The list leaves out further states, from 0.0 up. The atoms that count as magnetic here are 2/3 of the O."]}}